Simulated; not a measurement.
{"formula": "HoGa3", "space_group": "P6_3/mmc", "property": "optical response and colour of a metal", "method": {"name": "r²SCAN", "program": "our DFT code", "known_error": "In our tests on 21 metals, its reflectance near 633 nm missed the measured one by 4 percentage points in the median, but by 19 to 28 in copper, TiN and AuAl₂, and in an earlier test by 38 in VN."}, "notes": ["The spectrum is that of independent particles, without local fields or spin–orbit coupling. The free electrons' damping isn't calculated, but taken as 0.1 eV. The transitions between bands are smeared by 0.1 eV, and their lifetimes, which would smooth peaks and dips, are left out.", "A reflectance is a flat surface's at normal incidence, and the colour is that of its mirror reflection in daylight. They and ε are means over polarisations. The film is free-standing and has that mean ε, and the sunlight is AM1.5G. The sphere is far smaller than the wavelength, and a value for a range is a mean over photon energy.", "The 4f electrons of Ho are held in the core, so every transition from or to them is missing.", "The lowest plasmon is taken as the first energy at which ε₁ rises through zero with an ε₂ under 2, or under 5 if that zero is sharp. The strongest peak of energy loss can lie far higher. Over 8 eV ε₁ often grazes zero, so the plasmon can be many eV wide, and another zero could have counted. Its energy hasn't been tested against measurement.", "The remaining notes are on the crystal's structure and ground state.", "Ho is calculated as trivalent, with its 4f electrons held in the core, so their moment and levels are left out. Its PAW file is pslibrary's, regenerated with an added f projector that was set by agreement with VASP."], "values": {"unscreened_plasma_energy_of_free_electrons_eV": 5.0, "least_unscreened_plasma_energy_over_polarisations_eV": 4.64, "polarisation_of_plasmon_and_onset": "along c", "lowest_plasmon_eV": 14.36, "interband_onset_eV": null, "reflectance_percent": {"450 nm": 70, "550 nm": 72, "633 nm": 73, "650 nm": 73}, "permittivity_at_633_nm": {"ε1": -19, "ε2": 38}, "interband_ε2": {"0.5 eV": 61, "0.75 eV": 61, "1 eV": 61, "1.25 eV": 60, "1.5 eV": 52, "2 eV": 36, "3 eV": 14, "5 eV": 7.0}, "plasmonic_quality_−ε1/ε2_at_633_nm": 0.49, "colour_CIELAB": {"L*": 88, "a*": 0, "b*": 1, "C*": 2}, "sunlight_absorbed_by_an_opaque_piece_percent": 29, "daylight_through_a_10_nm_film_percent": 12, "width_of_hyperbolic_range_eV": 0.0, "absorption_of_a_small_sphere_in_water_um2_per_um3": {"400 to 700 nm": 9.4, "700 to 1350 nm": 2.6}, "mean_interband_ε2_from_800_to_2500_nm": 59}, "structure": {"cell": {"a": 6.076, "c": 9.339}, "sites": [["Ho", "2a", 0, 0, 0], ["Ho", "2c", "1/3", "2/3", 0.25], ["Ga", "6g", 0.5, 0, 0], ["Ga", "6h", 0.8137, 0.6274, 0.25]], "relaxed_in": "r²SCAN", "starting_structure": "a calculated one from the Materials Project"}, "ground_state": {"method": "r²SCAN", "program": "our DFT code", "energy_above_hull_meV_per_atom": 11, "magnetic_order_without_4f_moments": "none"}, "notes_on_the_results": {"notes": ["The free electrons' plasma energy is 5.00 eV (4.6 across c and 5.6 along c). The plasmon is given for light polarised along c, where the crystal conducts best. That polarisation's ε₁ first rises through zero at 0.94 eV, but with an ε₂ of 50 that is too damped to count as a plasmon. The lowest zero that is sharp, or has little loss, is the plasmon at 14.36 eV.", "For light polarised along c, the ε₂ of the transitions between bands is already over 1 at 0.3 eV, the lowest energy that is looked at, so no onset is given. A clear window, in which it stays under 1 just above the plasmon, is looked for only where the plasmon lies under 5 eV.", "The absorption of a small sphere of it in water has no strong, clear peak between 0.5 and 5 eV, but rises to 77 μm² per μm³ by 5 eV. The sphere's plasmon needs ε₁ near −3.5 and a small ε₂.", "From 0.66 eV to 0.93 eV, ε₁ is negative for one polarisation and positive for another, and that is the widest of several such stretches. But to count as hyperbolic it has to be larger in size than ε₂ in both, and no such range is 0.05 eV wide. Within that stretch it comes nearest at 0.80 eV, where ε is 8.7 + 71i across c and −14 + 57i along c.", "The remaining notes are on the crystal's structure and ground state.", "The crystal lies 11 meV per atom above another structure of this formula, one from the Materials Project in space group P6_3/mmc too but with its atoms arranged differently."]}, "run_times": {"this_property": ["Our DFT code, r²SCAN single point with independent-particle optics (16 atoms, 245 k-points, 209 bands, k·p interpolation between the k-points): 78 s on 4 vCPUs (AMD EPYC)."]}}